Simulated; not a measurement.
{"series": "Bi in elemental metals, on the host's site", "what_changes": "the host", "about": "These values are gathered from the members' own records, and the series may have further members that aren't given here. A pair of members is compared in the methods that have both. The methods disagree on it if two put it in opposite orders, each by more than any stated margin, and it's otherwise too close to tell if one is within that margin. Signs are counted likewise. A percentage is null where the mean size is within the margin. Agreement between methods doesn't show that they're right.", "quantities": [{"quantity": "the solution energy from the guest's element, with the replaced atom going to its own pure element, in eV", "methods_and_checks": [{"for": ["Al", "Ti", "Cu", "Zr", "Nb", "Mo", "Rh", "Ag", "Hf", "Ta", "W", "β-W", "Re", "Os", "Ir", "Au"], "about": "Calculated in the DFT code at 0 K, at r²SCAN's structures, which began from a learned potential's search. The other methods are single points. These solution energies haven't been checked against measurements."}, {"for": ["V", "Co", "fcc Co", "Ni", "Pd", "Pt"], "about": "The other methods are single points. These solution energies haven't been checked against measurements."}], "members": [{"member": "Al", "r²SCAN": 2.17, "PBEsol": 1.65, "RPBE": 1.83, "optB86b-vdW": 1.76}, {"member": "Ti", "r²SCAN": -0.21, "PBEsol": -0.26, "RPBE": 0.0, "optB86b-vdW": -0.13}, {"member": "V"}, {"member": "Co"}, {"member": "fcc Co"}, {"member": "Ni"}, {"member": "Cu", "r²SCAN": 1.94, "PBEsol": 1.84, "RPBE": 1.72, "optB86b-vdW": 1.77}, {"member": "Zr", "r²SCAN": -0.73, "PBEsol": -0.82, "RPBE": -0.5, "optB86b-vdW": -0.7}, {"member": "Nb", "r²SCAN": -0.19, "PBEsol": -0.05, "RPBE": 0.16, "optB86b-vdW": 0.05}, {"member": "Mo", "r²SCAN": 2.36, "PBEsol": 2.12, "RPBE": 2.4, "optB86b-vdW": 2.21}, {"member": "Rh", "r²SCAN": 0.88, "PBEsol": 0.96, "RPBE": 0.9, "optB86b-vdW": 0.93}, {"member": "Pd"}, {"member": "Ag", "r²SCAN": 0.54, "PBEsol": 0.03, "RPBE": 0.48, "optB86b-vdW": 0.33}, {"member": "Hf", "r²SCAN": -0.06, "PBEsol": -0.17, "RPBE": 0.09, "optB86b-vdW": -0.04}, {"member": "Ta", "r²SCAN": 0.61, "PBEsol": 0.84, "RPBE": 0.9, "optB86b-vdW": 0.94}, {"member": "W", "r²SCAN": 3.94, "PBEsol": 3.63, "RPBE": 3.88, "optB86b-vdW": 3.75}, {"member": "β-W", "r²SCAN": 3.79, "PBEsol": 3.45, "RPBE": 3.75, "optB86b-vdW": 3.6}, {"member": "Re", "r²SCAN": 3.16, "PBEsol": 3.03, "RPBE": 3.23, "optB86b-vdW": 3.15}, {"member": "Os", "r²SCAN": 4.39, "PBEsol": 4.17, "RPBE": 4.29, "optB86b-vdW": 4.18}, {"member": "Ir", "r²SCAN": 2.93, "PBEsol": 2.83, "RPBE": 2.82, "optB86b-vdW": 2.78}, {"member": "Pt"}, {"member": "Au", "r²SCAN": 0.73, "PBEsol": 0.35, "RPBE": 0.53, "optB86b-vdW": 0.45}]}, {"quantity": "the migration barrier of the guest and a vacancy as a pair, along the easiest direction, in eV", "methods_and_checks": [{"for": ["Al", "Ti", "Cu", "Zr", "Nb", "Mo", "Rh", "Ag", "Hf", "Ta", "W", "β-W", "Re", "Os", "Ir", "Au"], "about": "Calculated in the DFT code at 0 K, at r²SCAN's structures, which began from a learned potential's search. The other methods are single points. In metals, solutes' activation energies by vacancies were on average 6% off the measured ones, and their differences 74%. That misses our mark for the differences."}, {"for": ["V", "Co", "fcc Co", "Ni", "Pd", "Pt"], "about": "The other methods are single points. In metals, solutes' activation energies by vacancies were on average 6% off the measured ones, and their differences 74%. That misses our mark for the differences."}], "members": [{"member": "Al", "r²SCAN": 0.83, "PBEsol": 0.67, "RPBE": 0.64, "optB86b-vdW": 0.59}, {"member": "Ti", "r²SCAN": 0.66, "PBEsol": 0.6, "RPBE": 0.66, "optB86b-vdW": 0.6}, {"member": "V"}, {"member": "Co"}, {"member": "fcc Co"}, {"member": "Ni"}, {"member": "Cu", "r²SCAN": 0.92, "PBEsol": 0.93, "RPBE": 0.77, "optB86b-vdW": 0.84}, {"member": "Zr", "r²SCAN": 0.79, "PBEsol": 0.76, "RPBE": 0.7, "optB86b-vdW": 0.72}, {"member": "Nb", "r²SCAN": 0.92, "PBEsol": 0.92, "RPBE": 0.86, "optB86b-vdW": 0.9}, {"member": "Mo", "r²SCAN": 1.98, "PBEsol": 1.85, "RPBE": 1.79, "optB86b-vdW": 1.79}, {"member": "Rh", "r²SCAN": 1.98, "PBEsol": 2.14, "RPBE": 1.82, "optB86b-vdW": 1.99}, {"member": "Pd"}, {"member": "Ag", "r²SCAN": 0.64, "PBEsol": 0.74, "RPBE": 0.54, "optB86b-vdW": 0.67}, {"member": "Hf", "r²SCAN": 1.01, "PBEsol": 0.87, "RPBE": 0.87, "optB86b-vdW": 0.83}, {"member": "Ta", "r²SCAN": 1.13, "PBEsol": 1.12, "RPBE": 1.03, "optB86b-vdW": 1.1}, {"member": "W", "r²SCAN": 2.66, "PBEsol": 2.47, "RPBE": 2.4, "optB86b-vdW": 2.42}, {"member": "β-W", "r²SCAN": 4.05, "PBEsol": 3.89, "RPBE": 3.8, "optB86b-vdW": 3.82}, {"member": "Re", "r²SCAN": 2.07, "PBEsol": 2.14, "RPBE": 1.98, "optB86b-vdW": 2.06}, {"member": "Os", "r²SCAN": 3.56, "PBEsol": 3.59, "RPBE": 3.3, "optB86b-vdW": 3.4}, {"member": "Ir", "r²SCAN": 2.72, "PBEsol": 2.84, "RPBE": 2.52, "optB86b-vdW": 2.64}, {"member": "Pt"}, {"member": "Au", "r²SCAN": 0.47, "PBEsol": 0.64, "RPBE": 0.43, "optB86b-vdW": 0.54}]}, {"quantity": "the activation energy with equilibrium vacancies, in eV", "methods_and_checks": [{"for": ["Al", "Ti", "Cu", "Zr", "Nb", "Mo", "Rh", "Ag", "Hf", "Ta", "W", "β-W", "Re", "Os", "Ir", "Au"], "about": "Calculated in the DFT code at 0 K, at r²SCAN's structures, which began from a learned potential's search. The other methods are single points. In metals, solutes' activation energies by vacancies were on average 6% off the measured ones, and their differences 74%. That misses our mark for the differences."}, {"for": ["V", "Co", "fcc Co", "Ni", "Pd", "Pt"], "about": "The other methods are single points. In metals, solutes' activation energies by vacancies were on average 6% off the measured ones, and their differences 74%. That misses our mark for the differences."}], "members": [{"member": "Al", "r²SCAN": 1.03, "PBEsol": 0.91, "RPBE": 0.74, "optB86b-vdW": 0.66}, {"member": "Ti", "r²SCAN": 2.57, "PBEsol": 2.45, "RPBE": 2.37, "optB86b-vdW": 2.4}, {"member": "V"}, {"member": "Co"}, {"member": "fcc Co"}, {"member": "Ni"}, {"member": "Cu", "r²SCAN": 1.45, "PBEsol": 1.53, "RPBE": 1.21, "optB86b-vdW": 1.39}, {"member": "Zr", "r²SCAN": 2.76, "PBEsol": 2.69, "RPBE": 2.49, "optB86b-vdW": 2.62}, {"member": "Nb", "r²SCAN": 3.21, "PBEsol": 3.22, "RPBE": 2.96, "optB86b-vdW": 3.16}, {"member": "Mo", "r²SCAN": 4.03, "PBEsol": 3.88, "RPBE": 3.61, "optB86b-vdW": 3.75}, {"member": "Rh", "r²SCAN": 3.2, "PBEsol": 3.57, "RPBE": 2.94, "optB86b-vdW": 3.35}, {"member": "Pd"}, {"member": "Ag", "r²SCAN": 1.23, "PBEsol": 1.54, "RPBE": 0.98, "optB86b-vdW": 1.39}, {"member": "Hf", "r²SCAN": 3.11, "PBEsol": 2.9, "RPBE": 2.73, "optB86b-vdW": 2.81}, {"member": "Ta", "r²SCAN": 3.73, "PBEsol": 3.7, "RPBE": 3.39, "optB86b-vdW": 3.61}, {"member": "W", "r²SCAN": 4.83, "PBEsol": 4.59, "RPBE": 4.32, "optB86b-vdW": 4.42}, {"member": "β-W", "r²SCAN": 6.01, "PBEsol": 5.82, "RPBE": 5.46, "optB86b-vdW": 5.57}, {"member": "Re", "r²SCAN": 4.48, "PBEsol": 4.75, "RPBE": 4.26, "optB86b-vdW": 4.53}, {"member": "Os", "r²SCAN": 5.53, "PBEsol": 5.77, "RPBE": 5.13, "optB86b-vdW": 5.46}, {"member": "Ir", "r²SCAN": 3.47, "PBEsol": 3.8, "RPBE": 3.16, "optB86b-vdW": 3.53}, {"member": "Pt"}, {"member": "Au", "r²SCAN": 0.67, "PBEsol": 1.04, "RPBE": 0.54, "optB86b-vdW": 0.93}]}, {"quantity": "the binding energy of the lowest pair of the guest and a vacancy, positive where they attract, in eV", "methods_and_checks": [{"for": ["Al", "Ti", "Cu", "Zr", "Nb", "Mo", "Rh", "Ag", "Hf", "Ta", "W", "β-W", "Re", "Os", "Ir", "Au"], "about": "Calculated in the DFT code at 0 K, at r²SCAN's structures, which began from a learned potential's search. The other methods are single points. In metals, solutes' activation energies by vacancies were on average 6% off the measured ones, and their differences 74%. That misses our mark for the differences."}, {"for": ["V", "Co", "fcc Co", "Ni", "Pd", "Pt"], "about": "The other methods are single points. In metals, solutes' activation energies by vacancies were on average 6% off the measured ones, and their differences 74%. That misses our mark for the differences."}], "members": [{"member": "Al", "r²SCAN": 0.53, "PBEsol": 0.45, "RPBE": 0.45, "optB86b-vdW": 0.45}, {"member": "Ti", "r²SCAN": 0.43, "PBEsol": 0.37, "RPBE": 0.38, "optB86b-vdW": 0.38}, {"member": "V"}, {"member": "Co"}, {"member": "fcc Co"}, {"member": "Ni"}, {"member": "Cu", "r²SCAN": 0.63, "PBEsol": 0.65, "RPBE": 0.53, "optB86b-vdW": 0.59}, {"member": "Zr", "r²SCAN": 0.32, "PBEsol": 0.25, "RPBE": 0.27, "optB86b-vdW": 0.26}, {"member": "Nb", "r²SCAN": 0.5, "PBEsol": 0.56, "RPBE": 0.51, "optB86b-vdW": 0.55}, {"member": "Mo", "r²SCAN": 1.06, "PBEsol": 0.95, "RPBE": 0.98, "optB86b-vdW": 0.94}, {"member": "Rh", "r²SCAN": 0.63, "PBEsol": 0.73, "RPBE": 0.63, "optB86b-vdW": 0.68}, {"member": "Pd"}, {"member": "Ag", "r²SCAN": 0.26, "PBEsol": 0.2, "RPBE": 0.19, "optB86b-vdW": 0.22}, {"member": "Hf", "r²SCAN": 0.42, "PBEsol": 0.33, "RPBE": 0.38, "optB86b-vdW": 0.34}, {"member": "Ta", "r²SCAN": 0.56, "PBEsol": 0.69, "RPBE": 0.59, "optB86b-vdW": 0.68}, {"member": "W", "r²SCAN": 1.44, "PBEsol": 1.29, "RPBE": 1.33, "optB86b-vdW": 1.27}, {"member": "β-W", "r²SCAN": 1.81, "PBEsol": 1.82, "RPBE": 1.81, "optB86b-vdW": 1.85}, {"member": "Re", "r²SCAN": 0.84, "PBEsol": 0.88, "RPBE": 0.84, "optB86b-vdW": 0.86}, {"member": "Os", "r²SCAN": 1.31, "PBEsol": 1.3, "RPBE": 1.24, "optB86b-vdW": 1.25}, {"member": "Ir", "r²SCAN": 0.9, "PBEsol": 0.88, "RPBE": 0.84, "optB86b-vdW": 0.86}, {"member": "Pt"}, {"member": "Au", "r²SCAN": 0.23, "PBEsol": 0.26, "RPBE": 0.18, "optB86b-vdW": 0.22}]}]}